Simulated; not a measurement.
{"formula": "K4MgNp3O12", "space_group": "Im-3m", "property": "relaxed structure and formation energy", "method": {"name": "r²SCAN+U (U = 1 eV on Np)", "program": "dft", "known_error": "On 18 oxides and halides of Np and Pu in our tests, each left out of the fit of its elements' energies, it missed measured formation enthalpies by 0.04 eV per atom on average, but, partly against estimated enthalpies, it put some halides 0.05 to 0.27 too low."}, "notes": ["A learned potential took the relaxation's first steps, and DFT finished it. No distortion of lower symmetry was looked for, except any that an order of spins or orbitals brings, so the crystal may be unstable against one.", "The values with spin–orbit coupling rest on a further run, with no atom moved and the spins started along c. All the others leave it out.", "The hull is built from a list of measured and predicted phases of these elements, in the same method. Most of those were relaxed by a learned potential and then loosely by DFT, which in a few left the potential's cell as it was.", "The energies of the metals with a U, and of O₂, F₂ and Cl₂, each have a shift that is fitted to measured formation enthalpies.", "A label such as O1 counts that element's sites, in the structure's order.", "The formation energy is relative to bcc K, hcp Mg, Np's fitted energy and O₂'s fitted energy.", "Our list of phases has no other structure of this formula, so none was compared.", "The moments on neptunium are the spins alone, without the orbital moment, which opposes the spin and is usually as large or larger. The real moments on neptunium, and their order, may be quite different, or they may vanish.", "Neptunium has no stable isotope, so this crystal is radioactive.", "The formation energy isn't corrected for spin–orbit coupling.", "In our tests on NpO₂ and PuO₂, the gap in r²SCAN+U was 0.9 to 1.4 eV too narrow (against the measured gaps in McCleskey et al., J. Appl. Phys. 113, 013515, 2013).", "With spin–orbit coupling a gap in r²SCAN+U is usually too narrow, so it needn't be nearer the real one than the gap without.", "r²SCAN+U can choose the wrong magnetic order, or give one to a crystal that really has none."], "caution": "Some of these results are doubtful; see the notes after them.", "values": {"formation_energy_eV_per_atom": -2.772, "energy_above_hull_meV_per_atom": 16, "band_gap_eV": 2.5, "density_g_per_cm3": 6.06, "volume_Å3_per_atom": 14.84, "magnetic_order": "antiferromagnetic", "kind_of_order_is_decided_in_this_method": true, "net_moment_μB_per_formula_unit": 0.0, "band_gap_with_spin_orbit_eV": 1.73, "dimensions_of_bonding": 3, "is_polar": false, "nearest_neighbours_Å": {"Np–O": 1.96, "Mg–O": 2.24, "K–O": 2.97}, "neighbours": {"K": "12 O at 2.97 Å [KO₁₂ cuboctahedron]", "Mg": "6 O at 2.24 Å [MgO₆ octahedron]", "Np": "6 O (2 at 1.96 and 4 at 2.10 Å) [NpO₆ octahedron]", "O1": "2 Np at 2.10 Å (180° apart) and 4 K at 2.97 Å", "O2": "1 Np at 1.96 Å, 1 Mg at 2.24 Å and 4 K at 2.97 Å"}, "shortest_distances_of_other_pairs_Å": {"K–Mg": 3.64, "K–Np": 3.64}, "lowest_mixture_of_other_formulas": [{"formula": "K2Np2O7", "space_group": "Imma", "share_of_atoms": 0.55, "formation_energy_eV_per_atom": -2.816, "structure_is_from": "Alexandria"}, {"formula": "K2NpO4", "space_group": "I4/mmm", "share_of_atoms": 0.35, "formation_energy_eV_per_atom": -2.67, "structure_is_from": "the Materials Project"}, {"formula": "MgO", "space_group": "Fm-3m", "share_of_atoms": 0.1, "formation_energy_eV_per_atom": -3.047, "structure_is_from": "the Materials Project"}], "energy_above_that_mixture_meV_per_atom": 16}, "structure": {"cell": {"a": 8.405}, "sites": [["K", "8c", 0.25, 0.25, 0.25], ["Mg", "2a", 0, 0, 0], ["Np", "6b", 0, 0.5, 0.5], ["O", "12d", 0.25, 0, 0.5], ["O", "12e", 0.2664, 0, 0]], "relaxed_in": "r²SCAN+U (U = 1 eV on Np)", "before_relaxation": {"source": "a calculated one from the Alexandria database", "space_group": "Im-3m", "cell": {"a": 8.481}, "sites": [["K", "8c", 0.25, 0.25, 0.25], ["Mg", "2a", 0, 0, 0], ["Np", "6b", 0, 0.5, 0.5], ["O", "12d", 0.25, 0, 0.5], ["O", "12e", 0.2665, 0, 0]]}}, "notes_on_the_results": {"notes": ["Through its 6 O, Mg shares corners with 6 Np. Through its 6 O, Np shares corners with 2 Mg and 4 Np (Np–O–Np 180°). That count leaves out K.", "Occupations of the f shells' natural orbitals, out of 1 for each spin, with U = 1 eV on Np: Np, majority 1.00, 0.45, 0.31 × 2, 0.16 × 2, 0.10 and minority 0.35, 0.22 × 2, 0.15 × 2, 0.10, 0.00. These 5f orbitals are found without spin–orbit coupling, which would mix them, so the real states are combinations of them.", "The electrons with a U may settle in several states, and this is the lowest that a search found in this cell.", "Whether the band gap is direct is left open, since the calculated cell, of 40 atoms, is nearly 8 copies of a smaller one, whose bands it folds together.", "Its band edges weren't searched for again with spin–orbit coupling, so its gap with that may be too wide."]}, "run_times": {"relaxation_and_ground_state": ["The learned potential PET-OMat, first guess at the structure, which DFT may not use (20 atoms): 10 s on 4 vCPUs (Intel Xeon).", "r²SCAN+U single point, 11 runs: from 13 s (20 atoms, 3×3×3 k-mesh, light settings) to 2.0 min (40 atoms, 16 k-points, spin-polarised, light settings) on 4 vCPUs (Intel Xeon), summing to 10 min.", "r²SCAN+U single point, 3 runs (spin-polarised): from 26 s (20 atoms, 6×6×6 k-mesh) to 37 s (40 atoms, 108 k-points) on 16 vCPUs (Intel Xeon), summing to 97 s.", "r²SCAN+U search for the lowest filling of the orbitals, 2 runs (spin-polarised, light settings): 26 s (40 atoms, 4 k-points) and 2.0 min (20 atoms, 2×2×2 k-mesh) on 4 vCPUs (Intel Xeon).", "r²SCAN+U relaxation (20 atoms, 32 k-points, spin-polarised, 4 steps): 1.7 min on 4 vCPUs (Intel Xeon).", "r²SCAN+U single point with band energies, 3 runs (40 atoms, spin-polarised): from 28 s (3×3×3 k-mesh, bands at 10 k-points) to 91 s (108 k-points, bands at 26 k-points) on 16 vCPUs (Intel Xeon), summing to 3.1 min.", "r²SCAN+U+SOC single point with band energies (40 atoms, 3×3×3 k-mesh, bands at 10 k-points): 12 min on 16 vCPUs (Intel Xeon).", "Together these used 5.4 vCPU-hours."]}}